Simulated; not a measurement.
{"formula": "Li2MgSiO4", "space_group": "P2_1/c", "property": "lattice thermal conductivity", "of": {"temperature_K": 300}, "method": {"name": "the phonons' Boltzmann equation with three-phonon, four-phonon and isotope scattering, and wave-like tunnelling between branches, on forces from r²SCAN", "program": "The DFT code, phono3py 4.13 and FourPhonon 1.3, with our own scripts for the force constants", "known_error": "In our test of r²SCAN near 300 K on 44 crystals that are bonded in three dimensions, it lay typically 13% above single crystals' measured values and 50% above polycrystals', and one in ten was off by a factor of 2."}, "notes": ["The conductivity is a mean over directions, for the perfect lattice as it is at 0 K, whether or not that survives to this temperature.", "The force constants were fitted to the forces in 70 randomly displaced supercells, with Born charges found by perturbation theory with r²SCAN.", "The strongest bonds set the cubic forces' share, which says little of a loosely held atom.", "The carriers' medians are weighted by the heat that each mode carries, and that of the free path needn't be the product of the other two. These medians follow whichever modes still carry the heat, so more scattering can raise them.", "Branches are counted from the lowest at each wavevector.", "The phonons' mesh has 135 wavevectors, and a listed mode's share of the heat is that of all its equivalent wavevectors together. The modes nearest Γ also stand for the longer waves that the mesh misses, so their shares, and those of the lowest frequencies, depend on the mesh.", "Tunnelling between branches is in the conductivity, and is left out of the shares of the heat and of the medians.", "The crystal is taken as perfectly ordered, and any mixing of its elements on one kind of site, as in a solid solution, would usually lower the conductivity, and greatly if their masses differ widely.", "An element's sites are numbered in the order in which the structure lists them.", "Wavevectors q are in the reciprocal axes of the conventional cell.", "The remaining notes are on the crystal's structure and ground state.", "The gap in r²SCAN is typically 20 to 30% too narrow, by our tests."], "structure": {"cell": {"a": 4.982, "b": 10.675, "c": 7.974, "beta": 128.15}, "sites": [["Li", "4e", 0.0343, 0.0742, 0.2373], ["Li", "4e", 0.1884, 0.1621, 0.9969], ["Mg", "4e", 0.3089, 0.6652, 0.0005], ["Si", "4e", 0.4357, 0.0866, 0.749], ["O", "4e", 0.1054, 0.0902, 0.7473], ["O", "4e", 0.2455, 0.6605, 0.5391], ["O", "4e", 0.329, 0.1593, 0.5336], ["O", "4e", 0.4566, 0.0579, 0.2489]], "relaxed_in": "r²SCAN", "starting_structure": "a measured one from the Crystallography Open Database"}, "values": {"conductivity_W_per_m_K": 11, "conductivity_by_axis_W_per_m_K": {"a": 11, "b": 9.8, "c": 11}, "principal_conductivities_W_per_m_K": [9.8, 11, 12], "isotopically_pure_conductivity_W_per_m_K": 11, "conductivity_in_100_nm_grains_W_per_m_K": 6.7, "conductivity_by_axis_within_one_100_nm_grain_W_per_m_K": {"a": 7.2, "b": 6.0, "c": 7.0}, "frequency_below_which_heat_is_carried_in_100_nm_grains_cm-1": {"50%": 106, "90%": 227}, "percent_of_heat_by_the_lowest_three_branches_in_100_nm_grains": 57, "lattice_thermal_diffusivity_mm2_per_s": 4.1, "isochoric_heat_capacity_MJ_per_m3_K": 2.64, "heat_carriers": {"median_free_path_nm": 53, "median_speed_km_per_s": 4.2, "median_lifetime_ps": 13, "percent_of_heat_capacity_that_carries_half_the_heat": 0.76}, "frequency_below_which_heat_is_carried_cm-1": {"50%": 82, "90%": 182}, "percent_of_heat_by_frequency_cm-1": {"0 to 50": 19, "50 to 75": 22, "75 to 100": 20, "100 to 125": 18, "125 to 150": 6, "150 to 175": 4, "175 to 200": 3, "200 to 225": 2, "225 to 250": 1, "over 250": 5}, "percent_of_heat_by_branch": {"1": 25, "2": 33, "3": 12, "4": 5, "5": 8, "6": 2, "7 to 96": 15}, "modes_that_carry_the_most_heat": [{"branch": 1, "at": "q = (0, 1/3, 0)", "equivalent_wavevectors": 2, "frequency_cm-1": 45, "speed_km_per_s": 4.1, "lifetime_ps": 60, "percent_of_heat": 4.1}, {"branch": 1, "at": "q = (0, 0, 1/5)", "equivalent_wavevectors": 2, "frequency_cm-1": 49, "speed_km_per_s": 4.7, "lifetime_ps": 51, "percent_of_heat": 3.5}, {"branch": 2, "at": "q = (0, 0, 1/5)", "equivalent_wavevectors": 2, "frequency_cm-1": 53, "speed_km_per_s": 4.9, "lifetime_ps": 46, "percent_of_heat": 3.5}, {"branch": 3, "at": "q = (1/9, 0, 0)", "equivalent_wavevectors": 2, "frequency_cm-1": 75, "speed_km_per_s": 7.7, "lifetime_ps": 16, "percent_of_heat": 2.9}, {"branch": 2, "at": "q = (1/9, 0, −1/5)", "equivalent_wavevectors": 2, "frequency_cm-1": 40, "speed_km_per_s": 4.5, "lifetime_ps": 48, "percent_of_heat": 2.8}, {"branch": 2, "at": "q = (1/9, 0, 0)", "equivalent_wavevectors": 2, "frequency_cm-1": 43, "speed_km_per_s": 4.5, "lifetime_ps": 43, "percent_of_heat": 2.7}, {"branch": 2, "at": "q = (1/9, 1/3, −1/5)", "equivalent_wavevectors": 4, "frequency_cm-1": 59, "speed_km_per_s": 4.4, "lifetime_ps": 24, "percent_of_heat": 2.7}, {"branch": 2, "at": "q = (1/9, 1/3, 0)", "equivalent_wavevectors": 4, "frequency_cm-1": 61, "speed_km_per_s": 4.2, "lifetime_ps": 25, "percent_of_heat": 2.6}], "heat_capacity_weighted_anharmonic_linewidth_percent_of_frequency": 1.6, "cubic_forces_at_classical_thermal_displacements_percent_of_harmonic": 15, "four_phonon_percent_of_heat_carrying_phonons_scattering": 5, "tunnelling_percent_of_conductivity": 6}, "ground_state": {"method": "r²SCAN", "program": "dft", "energy_above_hull_meV_per_atom": 0, "magnetic_order": "none"}, "notes_on_the_results": {"notes": ["The direction of the lowest principal value lies along b.", "The conductivity would be 5% higher without four-phonon scattering, and unchanged in the relaxation-time approximation.", "Our own correction for the longest sound waves, which phono3py's mesh samples poorly, gives 19% of the conductivity.", "The grains' walls are taken to scatter every phonon. The conductivity in grains includes 0.68 W/(m K) of tunnelling, which was calculated again with the walls' scattering added to the modes' widths. The values by axis within one grain include tunnelling.", "Tunnelling isn't calculated again for the mean values without four-phonon scattering and with one isotope of each element, but is held at 0.67 W/(m K).", "By the fitted force constants, the lowest optical mode at Γ is 102 cm⁻¹, with 52% of its kinetic energy on O (15% on O3 and 14% on O2), 23% on Si, 15% on Mg and 10% on Li; and the lowest mode of the waves that double the cell, at q = (0, 1/2, 0), is 65 cm⁻¹, with 50% of its kinetic energy on O (13% on O3 and 12% on O2), 22% on Si, 18% on Mg and 10% on Li. A mode can be low because its atoms are heavy, so these shares needn't show which atom is held most loosely.", "A separate calculation of its harmonic spectrum, by frozen waves, found no imaginary mode at its own wavevectors."]}, "run_times": {"this_property": ["Drawing of randomly displaced supercells: 3 s on 4 vCPUs (AMD EPYC).", "r²SCAN single point, 66 runs: from 7 s (160 atoms, 1 k-point) to 29 s (160 atoms, 2 k-points) on 16 vCPUs, summing to 13 min.", "r²SCAN single point, 8 runs: from 12 s (96 atoms, 2 k-points) to 17 s (128 atoms, 1 k-point) on 4 vCPUs (AMD EPYC), summing to 2.0 min.", "r²SCAN DFPT permittivity and Born charges with their ground state (32 atoms, 36 k-points, further k-points of its own for the field's response): 23 s on 16 vCPUs (AMD EPYC).", "phono3py and FourPhonon, phonon Boltzmann transport with three-phonon scattering and randomly sampled four-phonon processes, after a fit of force constants to given forces (32 atoms, 135 three-phonon q-points): 8.5 min on 16 vCPUs (AMD EPYC).", "Together these used 6.1 vCPU-hours."]}}